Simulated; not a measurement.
{"formula": "YCuGe", "space_group": "P6_3/mmc", "property": "relaxed structure and formation energy", "method": {"name": "r²SCAN", "program": "dft", "known_error": "On alloys and other crystals with few anions or none in our tests, it missed measured formation enthalpies by 0.05 eV per atom and volumes by 1.5% on average. Its competing phases and elements may have used any of our builds. Put on one zero, their energies agreed within 0.13 meV per atom in nine of ten, but about one magnetic run in fifty ended in another state."}, "notes": ["The hull is built from a list of measured and predicted phases of these elements, in the same method. Most of those were relaxed by a learned potential and then loosely by DFT, which in a few left the potential's cell as it was.", "In our tests the cohesive energies of 22 transition metals missed by 0.4 eV per atom on average, and a compound carries its elements' errors in proportion.", "The states at the Fermi level are averaged over about 0.1 eV.", "The formation energy is relative to hcp Y (ferromagnetic in r²SCAN, unlike the real metal; the moments lower that metal by about 40 meV per Y atom), fcc Cu and diamond Ge."], "caution": "Some of these results are doubtful; see the notes after them.", "structure": {"cell": {"a": 4.18, "c": 7.583}, "sites": [["Y", "2a", 0, 0, 0], ["Cu", "2c", "1/3", "2/3", 0.25], ["Ge", "2d", "1/3", "2/3", 0.75]], "relaxed_in": "r²SCAN", "before_relaxation": {"source": "a calculated one from the Alexandria database", "space_group": "P6_3mc", "cell": {"a": 4.258, "c": 7.351}, "sites": [["Y", "2a", 0, 0, 0], ["Cu", "2b", "1/3", "2/3", 0.2277], ["Ge", "2b", "1/3", "2/3", 0.7687]]}}, "values": {"formation_energy_eV_per_atom": -0.766, "energy_above_hull_meV_per_atom": 0, "cohesive_energy_eV_per_atom": 4.73, "band_gap_eV": 0.0, "states_at_fermi_level_per_eV_per_atom": 0.31, "unenhanced_sommerfeld_coefficient_mJ_per_K2_per_mol_of_atoms": 0.74, "density_g_per_cm3": 6.52, "volume_Å3_per_atom": 19.12, "magnetic_order": "none", "dimensions_of_bonding": 3, "is_polar": false, "nearest_neighbours_Å": {"Cu–Ge": 2.41, "Y–Cu": 3.07}, "neighbours": {"Y": "6 Cu at 3.07 Å and 6 Ge at 3.07 Å", "Cu": "3 Ge at 2.41 Å and 6 Y at 3.07 Å", "Ge": "3 Cu at 2.41 Å and 6 Y at 3.07 Å"}, "shortest_distances_of_other_pairs_Å": {"Y–Y": 3.79}, "lowest_mixture_of_other_formulas": [{"formula": "Y3Cu4Ge4", "space_group": "Immm", "share_of_atoms": 0.624, "formation_energy_eV_per_atom": -0.689, "structure_is_from": "the Materials Project"}, {"formula": "Y4Ge3", "space_group": "I-43d", "share_of_atoms": 0.248, "formation_energy_eV_per_atom": -1.013, "structure_is_by_analogy": true}, {"formula": "YCu5", "space_group": "P6/mmm", "share_of_atoms": 0.128, "formation_energy_eV_per_atom": -0.194, "structure_is_from": "the Materials Project"}], "energy_above_that_mixture_meV_per_atom": -60}, "notes_on_the_results": {"notes": ["DFT reaches this structure both by itself and after a learned potential has taken the relaxation's first steps. No distortion of lower symmetry was looked for, except any that an order of spins or orbitals brings, so the crystal may be unstable against one.", "The crystal's relaxation began in space group P6_3mc with 6 atoms in the primitive cell, and ended within 0.03 Å of the higher symmetry of space group P6_3/mmc.", "Learned potentials relaxed some other structures of this formula and put them higher, and DFT didn't calculate them, so one may still be lower. The nearest is in space group P-6m2, and is estimated to lie about 35 meV per atom higher.", "The relaxed crystal is itself among the listed phases, one built by analogy with a form of TbCuGe.", "No lower state came from starting with parallel spins."]}, "run_times": {"relaxation_and_ground_state": ["The learned potential PET-MAD, first guess at the structure, which DFT may not use (6 atoms): 12 s on 4 vCPUs (AMD EPYC).", "r²SCAN single point, 5 runs (6 atoms): from 7 s to 15 s (both of those: 405 k-points, spin-polarised, light settings) on 4 vCPUs (AMD EPYC), summing to 53 s.", "r²SCAN relaxation, 3 runs (6 atoms): from 9 s (196 k-points, 6 steps) to 27 s (405 k-points, 7 steps) on 4 vCPUs (AMD EPYC), summing to 57 s.", "r²SCAN relaxation (6 atoms, 1,008 k-points, 4 steps): 10 s on 16 vCPUs (AMD EPYC).", "r²SCAN single point with band energies (6 atoms, 600 k-points, bands at 168 k-points): 31 s on 4 vCPUs (AMD EPYC).", "Together these used 13 vCPU-minutes."]}}